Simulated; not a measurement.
{"formula": "Cs2NaLaCl6", "space_group": "Fm-3m", "property": "Bader charges", "method": {"name": "r²SCAN+rVV10, with Bader's analysis of the density", "program": "our DFT code", "known_error": "In our tests on over 100 crystals, our DFT code's and VASP's mean charges of an element differed by 0.01 e in the median, and by about 0.3 e at most, in perchlorates, where our DFT code's match a calculation with all the electrons."}, "notes": ["A Bader charge is not an oxidation state: in a salt it's usually smaller, and in an alloy it also counts how the atoms share the space.", "Our own script averages the atoms' charges, and gives any maximum of the density on a bond between two like atoms of a non-metal or metalloid to those atoms.", "The remaining notes are on the crystal's structure and ground state.", "The gap of a halide in r²SCAN+rVV10 is typically 25 to 35% too narrow, by our tests."], "values": {"mean_charges_e": {"Cs": 0.89, "Na": 0.88, "La": 2.09, "Cl": -0.79}, "mean_basin_volumes_Å3": {"Cs": 40.7, "Na": 8.5, "La": 20.0, "Cl": 35.5}}, "structure": {"cell": {"a": 10.897}, "sites": [["Cs", "8c", 0.25, 0.25, 0.25], ["Na", "4a", 0, 0, 0], ["La", "4b", 0.5, 0.5, 0.5], ["Cl", "24e", 0.2471, 0, 0]], "relaxed_in": "r²SCAN+rVV10", "starting_structure": "a calculated one from the Materials Project"}, "ground_state": {"method": "r²SCAN+rVV10", "program": "our DFT code", "energy_above_hull_meV_per_atom": 17, "magnetic_order": "none"}, "run_times": {"this_property": ["Our DFT code, r²SCAN+rVV10 single point with Bader charges (10 atoms, 5×5×5 k-mesh): 17 s on 4 vCPUs (AMD EPYC)."]}}